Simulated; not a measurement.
{"formula": "Ca4PdSn8", "space_group": "Pmm2", "property": "Bader charges", "method": {"name": "r²SCAN, with Bader's analysis of the density", "program": "our DFT code", "known_error": "In our tests on over 100 crystals, our DFT code's and VASP's mean charges of an element differed by 0.01 e in the median, and by about 0.3 e at most, in perchlorates, where our DFT code's match a calculation with all the electrons."}, "notes": ["Sites are numbered by element in the order of the structure's list, and are given only where an element's atoms differ by 0.05 e or more.", "A Bader charge is not an oxidation state: in a salt it's usually smaller, and in an alloy it also counts how the atoms share the space.", "Our own script averages the atoms' charges, and gives any maximum of the density on a bond between two like atoms of a non-metal or metalloid to those atoms.", "Electrons between the atoms, as in an electride, count as an atom's unless the density has a maximum there.", "The values leave out spin–orbit coupling."], "values": {"mean_charges_e": {"Ca": 1.36, "Pd": -1.01, "Sn": -0.55}, "charges_of_unlike_sites_e": {"Ca1": 1.32, "Ca2": 1.33, "Ca3": 1.33, "Ca4": 1.44, "Sn1": -0.45, "Sn2": -0.82, "Sn3": -0.89, "Sn4": -0.19, "Sn5": -0.72, "Sn6": -0.14, "Sn7": -0.81, "Sn8": -0.39}, "mean_basin_volumes_Å3": {"Ca": 15.0, "Pd": 24.9, "Sn": 33.1}}, "structure": {"cell": {"a": 4.493, "b": 4.64, "c": 16.766}, "sites": [["Ca", "1a", 0, 0, 0], ["Ca", "1b", 0, 0.5, 0.483], ["Ca", "1c", 0.5, 0, 0.1855], ["Ca", "1d", 0.5, 0.5, 0.6939], ["Pd", "1a", 0, 0, 0.7774], ["Sn", "1a", 0, 0, 0.335], ["Sn", "1a", 0, 0, 0.6223], ["Sn", "1b", 0, 0.5, 0.1564], ["Sn", "1b", 0, 0.5, 0.8611], ["Sn", "1c", 0.5, 0, 0.5087], ["Sn", "1c", 0.5, 0, 0.8604], ["Sn", "1d", 0.5, 0.5, 0.034], ["Sn", "1d", 0.5, 0.5, 0.3323]], "relaxed_in": "r²SCAN", "starting_structure": "a calculated one from the Alexandria database"}, "ground_state": {"method": "r²SCAN", "program": "our DFT code", "energy_above_hull_meV_per_atom": 103, "magnetic_order": "none"}, "run_times": {"this_property": ["Our DFT code, r²SCAN single point with Bader charges (13 atoms, 256 k-points): 47 s on 16 vCPUs (Intel Xeon)."]}}